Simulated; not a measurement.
{"formula": "Y6SbAs3Se2", "space_group": "C2/m", "property": "orbital make-up of the electronic states", "method": {"name": "r²SCAN+rVV10, with Löwdin's projections of the states", "program": "our DFT code", "known_error": "In our tests on 61 crystals, our DFT code and VASP agreed within 0.05 eV on a centre and 1 point on a share nine times in ten, but another choice of orbitals often changes a share by 10 to 60% of itself, and typically moves a centre by 0.1 eV, or by 0.3 for an early metal's d and 0.7 for a metal's p."}, "notes": ["Our DFT code projects the states on free atoms' orbitals, made orthogonal by Löwdin's method, and our own script averages over energy, so counts and shares are approximate.", "A shell's centre is the mean energy of the middle 80% of its filled states, over all its element's atoms, and its marks are the means around their 10% and 90% points. Its count includes its share of the bonds, so a formally empty shell has one too.", "Energies are from the Fermi level, and states are counted down to −17 eV. A shell may have gaps between its marks, so its centre is a mean and needn't be a level. Weight in a distant band can pull a mark far out, and the centre too.", "Densities of states are of both spins, and are converged to about 5%, except beside narrow peaks and in dips. Those at the Fermi level are averaged over about 0.1 eV, so beside a steep edge they take in its tail.", "The rest of the states lies in shells that aren't named, such as most elements' outer s, or in no orbital, as between the atoms. Most metals' empty p shells aren't projected on, so their neighbours' counts and shares take in part of that weight.", "The d shell of Y is wide enough to take in part of the neighbours' states, so its weight in the filled states and at the Fermi level can be too high.", "These states are calculated without spin–orbit coupling, which would split Sb 5p and Se 4p."], "structure": {"cell": {"a": 18.053, "b": 4.129, "c": 8.301, "beta": 103.65}, "sites": [["Y", "4i", 0.1642, 0, 0.5903], ["Y", "4i", 0.1713, 0, 0.0774], ["Y", "4i", 0.4981, 0, 0.2614], ["Sb", "2a", 0, 0, 0], ["As", "2c", 0, 0, 0.5], ["As", "4i", 0.3333, 0, 0.1686], ["Se", "4i", 0.3315, 0, 0.6636]], "relaxed_in": "r²SCAN+rVV10", "starting_structure": "a calculated one from the Alexandria database"}, "values": {"filled_shells": {"Y 4d": {"electrons_per_atom": 2.0, "centre_eV": null, "lower_mark_eV": null, "upper_mark_eV": -0.8}, "Sb 5s": {"electrons_per_atom": 1.5, "centre_eV": -9.78, "lower_mark_eV": -10.0, "upper_mark_eV": -8.8}, "Sb 5p": {"electrons_per_atom": 3.9, "centre_eV": -2.78, "lower_mark_eV": -4.5, "upper_mark_eV": -1.7}, "As 4s": {"electrons_per_atom": 1.5, "centre_eV": -11.35, "lower_mark_eV": -11.7, "upper_mark_eV": -10.8}, "As 4p": {"electrons_per_atom": 4.0, "centre_eV": -3.25, "lower_mark_eV": -4.6, "upper_mark_eV": -2.3}, "Se 4p": {"electrons_per_atom": 4.7, "centre_eV": -4.73, "lower_mark_eV": -5.6, "upper_mark_eV": -3.3}}, "states_at_the_fermi_level_per_eV_per_atom": 0.29, "mean_states_per_eV_per_atom_in_ranges_from_the_fermi_level": {"−1.5 to 0 eV": 0.13, "−0.3 to 0 eV": 0.25, "0 to 0.3 eV": 0.3, "0 to 1.5 eV": 0.46}, "shares_at_the_fermi_level_percent": {"Y 4d": 82, "As 4p": 6, "Se 4p": 4, "Sb 5p": 3, "the rest": 5}, "states_at_the_fermi_level_per_eV_per_atom_of_its_element": {"Y 4d": 0.47, "Sb 5s": 0.002, "Sb 5p": 0.1, "As 4s": 0.003, "As 4p": 0.069, "Se 4p": 0.065}}, "ground_state": {"method": "r²SCAN+rVV10", "program": "our DFT code", "energy_above_hull_meV_per_atom": 15, "magnetic_order": "none"}, "notes_on_the_results": {"notes": ["Part of Y 4d lies far down, among the s bands, which pull its lower mark down to −9.4 eV, and can pull its centre too, which comes out at −3.59 eV, so neither is given as a value.", "Within 1.5 eV of the Fermi level the density of states, per eV and atom and averaged over about 0.1 eV, is highest (0.73) at the upper end of that range. Within 1.5 eV of the Fermi level it is lowest (0.061) at −1.10 eV."]}, "run_times": {"this_property": ["Our DFT code, r²SCAN+rVV10 single point with density of states (12 atoms, 405 k-points, 2,048-point k-mesh for the density of states): 97 s on 16 vCPUs (AMD EPYC)."]}}